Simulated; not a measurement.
{"formula": "Cu3Co9O16", "space_group": "C222", "property": "orbital make-up of the electronic states", "method": {"name": "r²SCAN+U (U = 3 eV on Cu and 2.3 eV on Co), with Löwdin's projections of the states", "program": "our DFT code", "known_error": "In our tests on eleven compounds of Cr to Ni, VASP's U, which acts on other orbitals than our DFT code's, gave the d states 1 to 9 points more of the valence edge, in one made the lowest empty state another band's, and moved the d states' centre up by up to 0.4 eV and the anion's p down by up to 0.6 in the five where those were compared, while another choice of orbitals often changes a share by 10 to 60% of itself."}, "notes": ["Our DFT code projects the states on free atoms' orbitals, made orthogonal by Löwdin's method, and our own script averages over energy, so counts and shares are approximate.", "A shell's centre is the mean energy of the middle 80% of its filled states, over all its element's atoms, and its marks are the means around their 10% and 90% points. Its count includes its share of the bonds, so a formally empty shell has one too.", "What a shell has below the lowest energy that is counted, as in the 2s bands of N, O and F, is left out, so its count can be short.", "Energies are from the valence-band top, and states are counted down to −12 eV. A shell may have gaps between its marks, so its centre is a mean and needn't be a level. Weight in a distant band can pull a mark far out, and the centre too.", "The U lowers the filled states of the shell that it acts on and raises the empty ones, so these figures depend on its size.", "The shares of the highest filled and the lowest empty state are means over any states that are degenerate with them. Those within 0.3 eV can differ, since a flatter band nearby can outweigh that state.", "The rest of the states lies in shells that aren't named, such as most elements' outer s, or in no orbital, as between the atoms. Most metals' empty p shells aren't projected on, so their neighbours' counts and shares take in part of that weight.", "The remaining notes are on the crystal's structure and ground state.", "In our tests on ten oxides and oxychlorides of divalent Cu, the gap in r²SCAN with a U missed measured ones by 0.4 eV on average, and was from 1.0 too narrow to 0.4 too wide.", "r²SCAN+U can choose the wrong magnetic order, or give one to a crystal that really has none.", "Where Cu is beyond divalent, the gap and the moments can be false: r²SCAN with a U gave both to LaCuO₃, whose films are paramagnetic metals (Wang et al., arXiv:2504.07369, 2025)."], "caution": "The crystal's structure or ground state is in some doubt; see the notes after the results.", "values": {"filled_shells": {"Cu 3d": {"electrons_per_atom": 9.2, "centre_eV": -3.54, "lower_mark_eV": -5.8, "upper_mark_eV": -1.4}, "Co 3d": {"electrons_per_atom": 7.2, "centre_eV": -2.14, "lower_mark_eV": -5.3, "upper_mark_eV": -0.5}, "O 2p": {"electrons_per_atom": 5.0, "centre_eV": -3.72, "lower_mark_eV": -6.2, "upper_mark_eV": -0.8}}, "shares_within_0.3_eV_of_the_valence_band_top_percent": {"Co 3d": 49, "O 2p": 42, "Cu 3d": 7, "the rest": 2}, "shares_within_0.3_eV_of_the_conduction_band_bottom_percent": {"Cu 3d": 62, "O 2p": 22, "Co 3d": 12, "the rest": 4}, "shares_of_the_highest_filled_state_percent": {"Co 3d": 56, "O 2p": 39, "Cu 3d": 3, "the rest": 1}, "shares_of_the_lowest_empty_state_percent": {"Cu 3d": 64, "O 2p": 19, "Co 3d": 12, "the rest": 5}}, "structure": {"cell": {"a": 7.644, "b": 8.253, "c": 8.254}, "sites": [["Cu", "2a", 0, 0, 0], ["Cu", "4k", 0.25, 0.25, 0.7501], ["Co", "2c", 0.5, 0, 0.5], ["Co", "8l", 0.1256, 0.3754, 0.125], ["Co", "8l", 0.1242, 0.1256, 0.3747], ["O", "8l", 0.1235, 0.3942, 0.8942], ["O", "8l", 0.1244, 0.1057, 0.6057], ["O", "8l", 0.1302, 0.3575, 0.3568], ["O", "8l", 0.1257, 0.1447, 0.1441]], "relaxed_in": "r²SCAN+U (U = 3 eV on Cu and 2.3 eV on Co)", "starting_structure": "a calculated one from the Materials Project"}, "ground_state": {"method": "r²SCAN+U", "program": "our DFT code", "energy_above_hull_meV_per_atom": 5, "magnetic_order": "antiferromagnetic"}, "notes_on_the_results": {"notes": ["The remaining notes are on the crystal's structure and ground state.", "In its magnetic order, a distortion shifts atoms by up to 0.01 Å, which is averaged out in the structure that is given.", "The electrons with a U may settle in several states, and this is the lowest that a search found in this cell."]}, "run_times": {"this_property": ["Our DFT code, r²SCAN+U single point with density of states (56 atoms, 45 k-points, 360-point k-mesh for the density of states, spin-polarised): 37 min on 16 vCPUs (AMD EPYC)."]}}